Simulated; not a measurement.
{"formula": "BaSrFe4O8", "space_group": "P-31m", "property": "infrared spectrum", "method": {"name": "PBEsol+U (U = 3.5 eV on Fe), from the harmonic vibrations at Γ and the Born charges", "program": "dft", "known_error": "In our tests of r²SCAN on 200 measured infrared and Raman lines of 41 crystals, half of the frequencies were within 1.6% and nine in ten within 7%, soft ones worst, but no intensity was compared with a measurement; none of those tests was in PBEsol+U."}, "notes": ["By symmetry, the optical modes are 3A1g + 6Eg, seen in Raman spectra alone; 5A2u + 7Eu, seen in infrared spectra alone; and 2A1u + 3A2g, seen in neither.", "The lines are at their harmonic, transverse frequencies. Stability away from Γ wasn't calculated. Only some are described one by one, mostly the strongest. Intensities are areas, averaged over directions and for a mole of the formula as it's written. A relative one has the largest as 100. Brackets give the direction of the field that is absorbed. Only the main shares of the kinetic energy are given. A line with no motion named may still stretch bonds.", "The remaining notes are on the crystal's structure and ground state.", "In our tests on oxides, the gap in r²SCAN with a U missed measured ones by 0.5 eV on average, and was about as often too wide as too narrow.", "r²SCAN+U can choose the wrong magnetic order, or give one to a crystal that really has none."], "caution": "The crystal's structure or ground state is in some doubt; see the notes after the results.", "values": {"infrared_active_lines": 12, "strongest_line_cm-1": 596, "its_intensity_km_per_mol": 3520, "total_intensity_km_per_mol": 8235, "highest_polar_longitudinal_frequency_cm-1": 817, "lines": [{"frequency_cm-1": 42, "symmetry": "Eu (⊥ c)", "relative_intensity": 8, "raman_active": false, "kinetic_energy": "Ba 63%, O 27%"}, {"frequency_cm-1": 87, "symmetry": "A2u (∥ c)", "relative_intensity": 3, "raman_active": false, "kinetic_energy": "Ba 70%, O 15%"}, {"frequency_cm-1": 126, "symmetry": "Eu (⊥ c)", "relative_intensity": 9, "raman_active": false, "kinetic_energy": "Sr 70%, O 23%"}, {"frequency_cm-1": 184, "symmetry": "A2u (∥ c)", "relative_intensity": 7, "raman_active": false, "kinetic_energy": "Sr 84%"}, {"frequency_cm-1": 224, "symmetry": "Eu (⊥ c)", "relative_intensity": 9, "raman_active": false, "kinetic_energy": "O 56%, Fe 42%"}, {"frequency_cm-1": 233, "symmetry": "A2u (∥ c)", "relative_intensity": 6, "raman_active": false, "kinetic_energy": "O 76%, Fe 22%"}, {"frequency_cm-1": 478, "symmetry": "A2u (∥ c)", "relative_intensity": 30, "raman_active": false, "kinetic_energy": "O 90%", "motion": "stretches Fe–O"}, {"frequency_cm-1": 504, "symmetry": "Eu (⊥ c)", "relative_intensity": 48, "raman_active": false, "kinetic_energy": "O 69%, Fe 31%", "motion": "stretches Fe–O"}, {"frequency_cm-1": 596, "symmetry": "Eu (⊥ c)", "relative_intensity": 100, "raman_active": false, "kinetic_energy": "O 82%, Fe 18%", "motion": "stretches Fe–O"}, {"frequency_cm-1": 796, "symmetry": "A2u (∥ c)", "relative_intensity": 13, "raman_active": false, "kinetic_energy": "O 91%", "motion": "stretches Fe–O"}], "all_absorbing_lines_cm-1": [42, 87, 110, 126, 184, 224, 233, 254, 478, 504, 596, 796], "their_relative_intensities": [8, 3, 1, 9, 7, 9, 6, 0, 30, 48, 100, 13]}, "structure": {"cell": {"a": 5.457, "c": 8.085}, "sites": [["Ba", "1a", 0, 0, 0], ["Sr", "1b", 0, 0, 0.5], ["Fe", "4h", "1/3", "2/3", 0.2283], ["O", "2c", "1/3", "2/3", 0], ["O", "6k", 0.3389, 0, 0.2901]], "relaxed_in": "r²SCAN+U (U = 2.5 eV on Fe)", "starting_structure": "a measured one from the Crystallography Open Database"}, "ground_state": {"method": "r²SCAN+U", "program": "dft", "energy_above_hull_meV_per_atom": 0, "magnetic_order": "antiferromagnetic"}, "notes_on_the_results": {"notes": ["Perturbation theory here doesn't take r²SCAN+U with spin, so the crystal was relaxed again in PBEsol+U, with a U of 3.5 eV on Fe. These results are for that crystal, and the structure that is given is the one from which it began. The new cell is 1.9% smaller, and its gap on the k-mesh is 2.98 eV.", "The Born charges, as means over directions and each element's atoms, are 2.49 for Ba, 3.10 for Sr, 2.51 for Fe and −1.96 for O.", "The remaining notes are on the crystal's structure and ground state.", "Learned potentials relaxed some other structures of this formula and put them higher, and DFT didn't calculate them, so one may still be lower."]}, "run_times": {"this_property": ["PBEsol+U single point (14 atoms, 48 k-points, spin-polarised): 7 s on 4 vCPUs (AMD EPYC).", "PBEsol+U single point (14 atoms, 245 k-points, spin-polarised): 16 s on 16 vCPUs (AMD EPYC).", "PBEsol+U relaxation (14 atoms, 48 k-points, spin-polarised, 6 steps): 25 s on 4 vCPUs (AMD EPYC).", "PBEsol+U single point with band energies, 2 runs (14 atoms, 245 k-points, spin-polarised): 10 s (bands at 41 k-points) and 12 s (bands at 74 k-points) on 16 vCPUs (AMD EPYC).", "PBEsol+U DFPT Γ-point phonons, permittivity and Born charges with their ground state (14 atoms, 81 k-points, spin-polarised): 7.6 min on 16 vCPUs (AMD EPYC).", "Together these used 2.2 vCPU-hours."]}}